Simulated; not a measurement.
{"formula": "ScHfCo", "space_group": "C2/m", "property": "plasma frequency and Fermi velocity", "method": {"name": "r²SCAN", "program": "The DFT code and BoltzTraP2 26.3.1", "known_error": "In our tests on 28 metals, its plasma frequencies missed the measured ones by 13% in the median and were mostly too high, most of all in the magnets Fe and FeSn, at 1.7 and 2.6 times the measured."}, "notes": ["BoltzTraP2 interpolated the bands from 264 irreducible k-points. The sums over the Fermi surface are at 300 K, without spin–orbit coupling. The plasma frequency is Drude's, unscreened. All electrons are taken to have one mean free path λ, which isn't calculated. Correlations that make electrons heavier are left out.", "These are the figures of the magnetic order that is given, and can change much with that order.", "The remaining notes are on the crystal's structure and ground state.", "r²SCAN puts the magnetic metals Cr, Fe and Co too low in energy beside many of their compounds, so one that has been made can seem unstable, most of all where that element is among its competing phases.", "r²SCAN can give a metal moments that are too large, or that the real one lacks, and can choose the wrong order."], "structure": {"cell": {"a": 11.308, "b": 3.281, "c": 7.315, "beta": 124.47}, "sites": [["Sc", "4i", 0.0908, 0, 0.3839], ["Hf", "4i", 0.3393, 0, 0.9337], ["Co", "4i", 0.3683, 0, 0.3036]], "relaxed_in": "r²SCAN", "starting_structure": "a calculated one from the Alexandria database"}, "values": {"plasma_frequency_eV": 2.14, "rms_fermi_velocity_1e5_m_per_s": 2.14, "resistivity_times_mean_free_path_1e-16_ohm_m2": 24.4, "lowest_plasma_frequency_eV": 1.62, "highest_plasma_frequency_eV": 2.51, "resistivity_times_mean_free_path_along_best_axis_1e-16_ohm_m2": 18.6, "resistivity_times_mean_free_path_along_worst_axis_1e-16_ohm_m2": 42.4}, "ground_state": {"method": "r²SCAN", "program": "dft", "energy_above_hull_meV_per_atom": 112, "magnetic_order": "antiferromagnetic"}, "notes_on_the_results": {"notes": ["The plasma frequency is 2.51 eV along b, 2.21 at 19° from [101] and 1.62 at 10° from [10−1], with a root mean square of 2.14. On their own k-mesh, these sums have 0.72 states per eV and atom at the Fermi level.", "The resistivity times λ is 18.6 × 10⁻¹⁶ Ω m² along b, 22.0 at 23° from [101] and 42.4 at 5° from [10−1], with a harmonic mean of 24.4."]}, "run_times": {"this_property": ["r²SCAN single point with band energies, 3 runs (12 atoms, 480 k-points, spin-polarised): from 61 s (bands at 111 k-points) to 1.9 min (bands at 320 k-points) on 16 vCPUs (AMD EPYC), summing to 4.5 min.", "BoltzTraP2, band interpolation and Boltzmann transport, 2 runs (12 atoms, 16 bands): 5 s (264 irreducible k-points) and 6 s (111 irreducible k-points) on 4 vCPUs (Intel Xeon).", "Together these used 72 vCPU-minutes."]}}